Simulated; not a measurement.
{"formula": "AmCm3(PO4)4", "space_group": "Cm", "property": "orbital make-up of the electronic states", "method": {"name": "r²SCAN, with Löwdin's projections of the states", "program": "our DFT code", "known_error": "In our tests on 61 crystals, our DFT code and VASP agreed within 0.05 eV on a centre and 1 point on a share nine times in ten, but another choice of orbitals often changes a share by 10 to 60% of itself, and typically moves a centre by 0.1 eV, or by 0.3 for an early metal's d and 0.7 for a metal's p."}, "notes": ["Our DFT code projects the states on free atoms' orbitals, made orthogonal by Löwdin's method, and our own script averages over energy, so counts and shares are approximate.", "A shell's centre is the mean energy of the middle 80% of its filled states, over all its element's atoms, and its marks are the means around their 10% and 90% points. Its count includes its share of the bonds, so a formally empty shell has one too.", "What a shell has below the lowest energy that is counted, as in the 2s bands of N, O and F, is left out, so its count can be short.", "Energies are from the valence-band top, and states are counted down to −12 eV. A shell may have gaps between its marks, so its centre is a mean and needn't be a level. Weight in a distant band can pull a mark far out, and the centre too.", "In reality the 5f states of Am and Cm are much changed by spin–orbit coupling and by correlation, which are left out, so their figures are only a rough guide.", "The shares of the highest filled and the lowest empty state are means over any states that are degenerate with them. Those within 0.3 eV can differ, since a flatter band nearby can outweigh that state.", "The rest of the states lies in shells that aren't named, such as most elements' outer s, or in no orbital, as between the atoms. Most metals' empty p shells aren't projected on, so their neighbours' counts and shares take in part of that weight.", "The d shells of Am and Cm are wide enough to take in part of the neighbours' states, so their weight in the filled states can be too high.", "The remaining notes are on the crystal's structure and ground state.", "Nearly all the compounds of Am and Cm from which the hull is built are copies of like elements' compounds, so a missing competing phase is likelier than usual.", "A partly filled 5f shell has several states in r²SCAN, and a calculation can end in one that is up to 0.1 eV per atom above the lowest, with another gap and another ranking of the magnetic orders. In our tests against measurement, r²SCAN bound trivalent americium too weakly, by about 0.8 eV for each Am atom, and tetravalent by 0.4. So it can make americium divalent where it really isn't.", "The ground state's moments on americium are the spins alone, without the orbital moments that spin–orbit coupling brings. In trivalent americium, the usual kind, the orbital moment cancels the spin, so americium may really have no moment.", "r²SCAN puts the filled 5f levels of americium too high and the empty ones too low, so the real gap may be much wider than r²SCAN's, as it was by 1.5 to 2 eV in our tests of three dioxides.", "The ground state's band edges weren't searched for again with spin–orbit coupling, so its gap with that may be too wide. The ground state's two gaps alone don't show whether spin–orbit coupling has inverted the bands.", "With spin–orbit coupling a gap in r²SCAN is usually too narrow, unless the bands are inverted, so it needn't be nearer the real one than the gap without.", "r²SCAN can choose the wrong magnetic order, or give one to a crystal that really has none."], "caution": "The crystal's structure or ground state is in some doubt; see the notes after the results.", "values": {"filled_shells": {"Am 6d": {"electrons_per_atom": 1.1, "centre_eV": -5.2, "lower_mark_eV": -8.0, "upper_mark_eV": -2.9}, "Am 5f": {"electrons_per_atom": 6.2, "centre_eV": -0.48, "lower_mark_eV": -2.2, "upper_mark_eV": 0.0}, "Cm 6d": {"electrons_per_atom": 1.1, "centre_eV": -5.15, "lower_mark_eV": -8.0, "upper_mark_eV": -2.7}, "Cm 5f": {"electrons_per_atom": 7.1, "centre_eV": -1.78, "lower_mark_eV": -3.1, "upper_mark_eV": -1.4}, "P 3p": {"electrons_per_atom": 1.0, "centre_eV": -6.84, "lower_mark_eV": -7.3, "upper_mark_eV": -5.0}, "O 2p": {"electrons_per_atom": 4.9, "centre_eV": -4.43, "lower_mark_eV": -7.5, "upper_mark_eV": -2.3}}, "shares_within_0.3_eV_of_the_valence_band_top_percent": {"Am 5f": 92, "O 2p": 6, "the rest": 1}, "shares_within_0.3_eV_of_the_conduction_band_bottom_percent": {"Am 5f": 92, "O 2p": 5, "Am 6d": 1, "the rest": 1}, "shares_of_the_highest_filled_state_percent": {"Am 5f": 89, "O 2p": 8, "Am 6d": 1, "the rest": 2}, "shares_of_the_lowest_empty_state_percent": {"Am 5f": 93, "O 2p": 4, "Am 6d": 1, "the rest": 1}}, "structure": {"cell": {"a": 9.417, "b": 7.084, "c": 9.418, "beta": 97.54}, "sites": [["Am", "2a", 0.0004, 0, 0.0003], ["Cm", "2a", 0.1253, 0, 0.6253], ["Cm", "2a", 0.5001, 0, 0.5003], ["Cm", "2a", 0.6253, 0, 0.1254], ["P", "2a", 0.2505, 0, 0.2506], ["P", "2a", 0.3758, 0, 0.8749], ["P", "2a", 0.7499, 0, 0.7499], ["P", "2a", 0.8748, 0, 0.3757], ["O", "2a", 0.2133, 0, 0.8835], ["O", "2a", 0.2411, 0, 0.413], ["O", "2a", 0.3849, 0, 0.7124], ["O", "2a", 0.4129, 0, 0.2413], ["O", "2a", 0.7123, 0, 0.3849], ["O", "2a", 0.7408, 0, 0.9124], ["O", "2a", 0.8834, 0, 0.2132], ["O", "2a", 0.9124, 0, 0.7408], ["O", "4b", 0.1733, 0.3283, 0.6733], ["O", "4b", 0.1738, 0.1715, 0.1739], ["O", "4b", 0.4524, 0.1712, 0.9519], ["O", "4b", 0.4516, 0.3284, 0.4522]], "relaxed_in": "r²SCAN", "starting_structure": "a guess, made by putting other elements into another crystal's structure, with its cell estimated from like compounds, by learned potentials and a fit to DFT's volumes"}, "ground_state": {"method": "r²SCAN", "program": "our DFT code", "energy_above_hull_meV_per_atom": 14, "magnetic_order": "ferrimagnetic"}, "notes_on_the_results": {"notes": ["The remaining notes are on the crystal's structure and ground state.", "Its opposed Am and Cm moments are equal, as in an antiferromagnet, and it counts as ferrimagnetic only because the cell that was calculated lacks the symmetry that relates their sites in the structure that is given.", "In its magnetic order, a distortion shifts atoms by up to 0.02 Å, which is averaged out in the structure that is given."]}, "run_times": {"this_property": ["Our DFT code, r²SCAN single point with density of states (48 atoms, 45 k-points, 360-point k-mesh for the density of states, spin-polarised): 45 min on 16 vCPUs (Intel Xeon)."]}}